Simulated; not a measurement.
{"formula": "C8H6CrO4", "space_group": "P-1", "property": "orbital make-up of the electronic states", "method": {"name": "r²SCAN+rVV10, with Löwdin's projections of the states", "program": "our DFT code", "known_error": "In our tests on 61 crystals, our DFT code and VASP agreed within 0.05 eV on a centre and 1 point on a share nine times in ten, but another choice of orbitals often changes a share by 10 to 60% of itself, and typically moves a centre by 0.1 eV, or by 0.3 for an early metal's d and 0.7 for a metal's p."}, "notes": ["Our DFT code projects the states on free atoms' orbitals, made orthogonal by Löwdin's method, and our own script averages over energy, so counts and shares are approximate.", "A shell's centre is the mean energy of the middle 80% of its filled states, over all its element's atoms, and its marks are the means around their 10% and 90% points. Its count includes its share of the bonds, so a formally empty shell has one too.", "Energies are from the valence-band top, and states are counted down to −12 eV. A shell may have gaps between its marks, so its centre is a mean and needn't be a level. Weight in a distant band can pull a mark far out, and the centre too.", "The shares of the highest filled and the lowest empty state are means over any states that are degenerate with them. Those within 0.3 eV can differ, since a flatter band nearby can outweigh that state.", "The rest of the states lies in shells that aren't named, such as most elements' outer s, or in no orbital, as between the atoms. Most metals' empty p shells aren't projected on, so their neighbours' counts and shares take in part of that weight.", "The remaining notes are on the crystal's structure and ground state.", "In a crystal of molecules, the gap in r²SCAN+rVV10 was typically 35 to 45% narrower than by G₀W₀ in our tests."], "caution": "Some of these results are doubtful; see the notes after them.", "structure": {"cell": {"a": 6.252, "b": 6.559, "c": 10.789, "alpha": 82.72, "beta": 81.37, "gamma": 71.85}, "sites": [["Cr", "2i", 0.1635, 0.0998, 0.2452], ["H", "2i", 0.0544, 0.3125, 0.4682], ["H", "2i", 0.0728, 0.469, 0.7923], ["H", "2i", 0.2576, 0.5614, 0.6644], ["H", "2i", 0.2679, 0.4574, 0.1252], ["H", "2i", 0.4507, 0.2372, 0.3749], ["H", "2i", 0.5512, 0.2757, 0.1457], ["C", "2i", 0.0492, 0.2021, 0.0903], ["C", "2i", 0.0687, 0.0207, 0.7181], ["C", "2i", 0.0884, 0.3575, 0.3688], ["C", "2i", 0.0868, 0.5699, 0.7061], ["C", "2i", 0.2759, 0.9067, 0.379], ["C", "2i", 0.3202, 0.3133, 0.3141], ["C", "2i", 0.3761, 0.3375, 0.1852], ["C", "2i", 0.3807, 0.8952, 0.1548], ["O", "2i", 0.0238, 0.7492, 1.0044], ["O", "2i", 0.2192, 0.0906, 0.6899], ["O", "2i", 0.3434, 0.7685, 0.454], ["O", "2i", 0.4791, 0.23, 0.9013]], "relaxed_in": "r²SCAN+rVV10", "starting_structure": "a measured one from the Crystallography Open Database"}, "values": {"filled_shells": {"Cr 3d": {"electrons_per_atom": 5.3, "centre_eV": -1.73, "lower_mark_eV": -6.4, "upper_mark_eV": 0.0}, "H 1s": {"electrons_per_atom": 0.7, "centre_eV": -6.29, "lower_mark_eV": -10.5, "upper_mark_eV": -3.7}, "C 2p": {"electrons_per_atom": 2.6, "centre_eV": -5.39, "lower_mark_eV": -8.6, "upper_mark_eV": -1.9}, "O 2p": {"electrons_per_atom": 4.4, "centre_eV": -6.27, "lower_mark_eV": -8.9, "upper_mark_eV": -3.4}}, "shares_within_0.3_eV_of_the_valence_band_top_percent": {"Cr 3d": 62, "O 2p": 20, "C 2p": 15, "H 1s": 1, "the rest": 2}, "shares_within_0.3_eV_of_the_conduction_band_bottom_percent": {"C 2p": 72, "O 2p": 13, "Cr 3d": 3, "H 1s": 2, "the rest": 10}, "shares_of_the_highest_filled_state_percent": {"Cr 3d": 63, "O 2p": 19, "C 2p": 15, "H 1s": 1, "the rest": 2}, "shares_of_the_lowest_empty_state_percent": {"C 2p": 74, "O 2p": 11, "H 1s": 2, "Cr 3d": 2, "the rest": 12}}, "ground_state": {"method": "r²SCAN+rVV10", "program": "our DFT code", "energy_above_hull_meV_per_atom": 424, "magnetic_order": "none"}, "notes_on_the_results": {"notes": ["What a shell has below the lowest energy that is counted, as in the 2s bands of N, O and F, is left out, so its count can be short. That limit may run through a band here, so the marks and centres of H 1s may depend on it.", "The remaining notes are on the crystal's structure and ground state.", "Its volume ends 6% smaller than in the measured structure from which it began. The calculation leaves out thermal and zero-point expansion."]}, "run_times": {"this_property": ["Our DFT code, r²SCAN+rVV10 single point with density of states (38 atoms, 60 k-points, 540-point k-mesh for the density of states): 89 s on 16 vCPUs (AMD EPYC)."]}}